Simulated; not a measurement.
{"formula": "IrPdPt3", "space_group": "P-1", "property": "plasma frequency and Fermi velocity", "method": {"name": "r²SCAN", "program": "The DFT code and BoltzTraP2 26.3.1", "known_error": "In our tests on 28 metals, its plasma frequencies missed the measured ones by 13% in the median and were mostly too high, most of all in the magnets Fe and FeSn, at 1.7 and 2.6 times the measured."}, "notes": ["The sums over the Fermi surface are at 300 K, without spin–orbit coupling. The plasma frequency is Drude's, unscreened. All electrons are taken to have one mean free path λ, which isn't calculated. Correlations that make electrons heavier are left out."], "caution": "Some of these results are doubtful; see the notes after them.", "structure": {"cell": {"a": 4.777, "b": 4.803, "c": 7.317, "alpha": 109.18, "beta": 102.49, "gamma": 99.55}, "sites": [["Ir", "2i", 0.1409, 0.2952, 0.045], ["Pd", "2i", 0.3465, 0.6967, 0.4475], ["Pt", "2i", 0.0462, 0.1002, 0.3467], ["Pt", "2i", 0.2552, 0.4967, 0.7518], ["Pt", "2i", 0.4429, 0.8979, 0.1469]], "relaxed_in": "r²SCAN", "starting_structure": "a calculated one from the Alexandria database"}, "values": {"plasma_frequency_eV": 4.41, "rms_fermi_velocity_1e5_m_per_s": 2.67, "resistivity_times_mean_free_path_1e-16_ohm_m2": 7.82, "lowest_plasma_frequency_eV": 4.04, "highest_plasma_frequency_eV": 4.76, "resistivity_times_mean_free_path_along_best_axis_1e-16_ohm_m2": 6.98, "resistivity_times_mean_free_path_along_worst_axis_1e-16_ohm_m2": 8.94}, "ground_state": {"method": "r²SCAN", "program": "dft", "energy_above_hull_meV_per_atom": 49, "magnetic_order": "none"}, "notes_on_the_results": {"notes": ["The plasma frequency is 4.76 eV at 18° from b, 4.39 at 16° from the normal to the ab plane and 4.04 at 17° from a, with a root mean square of 4.41. On their own k-mesh, these sums have 1.56 states per eV and atom at the Fermi level.", "The resistivity times λ is 6.98 × 10⁻¹⁶ Ω m² at 22° from b, 7.80 at 5° from the normal to the ab plane and 8.94 at 12° from a, with a harmonic mean of 7.82.", "A check of the slopes at some points suggests that the interpolation makes the plasma frequency about 5% too low."]}, "run_times": {"this_property": ["r²SCAN single point with band energies, 30 runs (10 atoms, 320 k-points): from 16 s to 48 s (both of those: bands at 320 k-points) on 16 vCPUs, summing to 15 min.", "BoltzTraP2, band interpolation and Boltzmann transport, 3 runs (10 atoms, 12 bands): from 4 s (271 irreducible k-points) to 24 s (2,114 irreducible k-points) on 4 vCPUs (AMD EPYC), summing to 35 s.", "BoltzTraP2, band interpolation and Boltzmann transport, 2 runs (10 atoms, 12 bands): 82 s (6,122 irreducible k-points) and 7.2 min (12,542 irreducible k-points) on 32 vCPUs (AMD EPYC).", "Together these used 8.6 vCPU-hours."]}}